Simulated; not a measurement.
{"formula": "Ag2Ga2SeS3", "space_group": "C2", "property": "orbital make-up of the electronic states", "method": {"name": "r²SCAN, with Löwdin's projections of the states", "program": "our DFT code", "known_error": "In our tests on 61 crystals, our DFT code and VASP agreed within 0.05 eV on a centre and 1 point on a share nine times in ten, but another choice of orbitals often changes a share by 10 to 60% of itself, and typically moves a centre by 0.1 eV, or by 0.3 for an early metal's d and 0.7 for a metal's p."}, "notes": ["Our DFT code projects the states on free atoms' orbitals, made orthogonal by Löwdin's method, and our own script averages over energy, so counts and shares are approximate.", "A shell's centre is the mean energy of the middle 80% of its filled states, over all its element's atoms, and its marks are the means around their 10% and 90% points. Its count includes its share of the bonds, so a formally empty shell has one too.", "The shares of the highest filled and the lowest empty state are means over any states that are degenerate with them. Those within 0.3 eV can differ, since a flatter band nearby can outweigh that state.", "These states are calculated without spin–orbit coupling, which would split Se 4p.", "The remaining notes are on the crystal's structure and ground state.", "r²SCAN puts Cu's and Ag's filled d levels too high, so such a compound's gap is typically 0.6 to 1.1 eV too narrow, and can close."], "caution": "Some of these results are doubtful; see the notes after them.", "values": {"filled_shells": {"Ag 4d": {"electrons_per_atom": 9.8, "centre_eV": -2.98, "lower_mark_eV": -4.2, "upper_mark_eV": -1.2}, "Ga 4s": {"electrons_per_atom": 1.0, "centre_eV": -7.95, "lower_mark_eV": -13.8, "upper_mark_eV": -4.3}, "Ga 4p": {"electrons_per_atom": 1.7, "centre_eV": null, "lower_mark_eV": null, "upper_mark_eV": -1.9}, "Se 4p": {"electrons_per_atom": 4.6, "centre_eV": -2.68, "lower_mark_eV": -5.4, "upper_mark_eV": -0.5}, "S 3p": {"electrons_per_atom": 4.7, "centre_eV": -3.19, "lower_mark_eV": -5.9, "upper_mark_eV": -0.7}}, "shares_within_0.3_eV_of_the_valence_band_top_percent": {"S 3p": 46, "Ag 4d": 28, "Se 4p": 21, "Ga 4p": 2, "the rest": 3}, "shares_within_0.3_eV_of_the_conduction_band_bottom_percent": {"Ga 4s": 26, "S 3p": 9, "Se 4p": 4, "Ag 4d": 1, "the rest": 60}, "shares_of_the_highest_filled_state_percent": {"S 3p": 52, "Ag 4d": 26, "Se 4p": 19, "the rest": 2}, "shares_of_the_lowest_empty_state_percent": {"Ga 4s": 27, "S 3p": 3, "Se 4p": 3, "Ag 4d": 1, "the rest": 67}}, "structure": {"cell": {"a": 11.988, "b": 5.764, "c": 5.876, "beta": 118.56}, "sites": [["Ag", "4c", 0.1349, 0, 0.871], ["Ga", "4c", 0.1261, 0.4826, 0.3805], ["Se", "2a", 0, 0.7102, 0], ["S", "2b", 0, 0.2735, 0.5], ["S", "4c", 0.2489, 0.2325, 0.2919]], "relaxed_in": "r²SCAN", "starting_structure": "a calculated one from the Materials Project"}, "ground_state": {"method": "r²SCAN", "program": "our DFT code", "energy_above_hull_meV_per_atom": 3, "magnetic_order": "none"}, "notes_on_the_results": {"notes": ["Part of Ga 4p lies far down, among the s bands, which pull its lower mark down to −13.2 eV, and can pull its centre too, which comes out at −6.34 eV, so neither is given as a value.", "Energies are from the valence-band top, and states are counted down to −12 eV, or −17 for Ga 4s, Ga 4p, Se 4p and S 3p. A shell may have gaps between its marks, so its centre is a mean and needn't be a level. Weight in a distant band can pull a mark far out, and the centre too.", "The rest of the states lies in shells that aren't named, such as most elements' outer s, or in no orbital, as between the atoms. At the conduction-band bottom it is so large that the named shells are a poor description. Most metals' empty p shells aren't projected on, so their neighbours' counts and shares take in part of that weight."]}, "run_times": {"this_property": ["Our DFT code, r²SCAN single point with density of states (8 atoms, 5×5×5 k-mesh, 11×11×11 k-mesh for the density of states): 21 s on 16 vCPUs (AMD EPYC)."]}}